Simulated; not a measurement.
{"formula": "Sc2ZrNi2", "space_group": "P4/mbm", "property": "optical response and colour of a metal", "method": {"name": "r²SCAN", "program": "dft", "known_error": "In our tests on 21 metals, its reflectance near 633 nm missed the measured one by 4 percentage points in the median, but by 19 to 28 in copper, TiN and AuAl₂, and in an earlier test by 38 in VN."}, "notes": ["The spectrum is that of independent particles, without local fields or spin–orbit coupling. The free electrons' damping isn't calculated, but taken as 0.1 eV. The transitions between bands are smeared by 0.1 eV, and their lifetimes, which would smooth peaks and dips, are left out.", "A reflectance is a flat surface's at normal incidence, and the colour is that of its mirror reflection in daylight. They and ε are means over polarisations. The film is free-standing and has that mean ε, and the sunlight is AM1.5G. The sphere is far smaller than the wavelength, and a value for a range is a mean over photon energy. The dip is the lowest clear local minimum from 390 to 750 nm, and its place is only rough.", "The lowest plasmon is taken as the first energy at which ε₁ rises through zero with an ε₂ under 2, or under 5 if that zero is sharp. The strongest peak of energy loss can lie far higher."], "caution": "The crystal's structure or ground state is in some doubt; see the notes after the results.", "values": {"unscreened_plasma_energy_of_free_electrons_eV": 3.0, "polarisation_of_plasmon_and_onset": "along c", "lowest_plasmon_eV": 6.87, "interband_onset_eV": null, "reflectance_percent": {"450 nm": 50, "550 nm": 50, "633 nm": 55, "650 nm": 55}, "permittivity_at_633_nm": {"ε1": -0.54, "ε2": 21}, "dip_in_reflectance": {"wavelength_nm": 480, "reflectance_percent": 49}, "interband_ε2": {"0.5 eV": 58, "0.75 eV": 40, "1 eV": 33, "1.25 eV": 28, "1.5 eV": 27, "2 eV": 20, "3 eV": 15, "5 eV": 6.7}, "plasmonic_quality_−ε1/ε2_at_633_nm": 0.03, "colour_CIELAB": {"L*": 77, "a*": 3, "b*": 1, "C*": 3}, "sunlight_absorbed_by_an_opaque_piece_percent": 43, "daylight_through_a_10_nm_film_percent": 23, "width_of_hyperbolic_range_eV": 0.0, "absorption_of_a_small_sphere_in_water_um2_per_um3": {"400 to 700 nm": 14, "700 to 1350 nm": 5.3}, "mean_interband_ε2_from_800_to_2500_nm": 35}, "structure": {"cell": {"a": 6.485, "c": 4.272}, "sites": [["Sc", "4g", 0.1707, 0.6707, 0], ["Zr", "2b", 0, 0, 0.5], ["Ni", "4h", 0.3727, 0.8727, 0.5]], "relaxed_in": "r²SCAN", "starting_structure": "a calculated one from the Alexandria database"}, "ground_state": {"method": "r²SCAN", "program": "dft", "energy_above_hull_meV_per_atom": 73, "magnetic_order": "none"}, "notes_on_the_results": {"notes": ["The plasmon is given for light polarised along c, since no other principal axis has a lower one. That polarisation's ε₁ first rises through zero at 2.19 eV, but with an ε₂ of 7.5 that is too damped to count as a plasmon. The lowest zero that is sharp, or has little loss, is the plasmon at 6.87 eV. By axis, the lowest plasmons are: none under 8 eV (a zero at 0.60 eV is too damped) across c and 6.87 eV (a zero at 2.19 eV is too damped) along c.", "Up to 8 eV, the mean ε₂ of the transitions between bands has a local peak of 4.4 at 7.2 eV. For light polarised along c, the ε₂ of the transitions between bands is already over 1 at 0.3 eV, the lowest energy that is looked at, so no onset is given. A clear window, in which it stays under 1 just above the plasmon, is looked for only where the plasmon lies under 5 eV.", "At 633 nm, by axis, ε is 0.51 + 25i across c and −2.6 + 12i along c. Depending on the polarisation, it reflects 57% across c and 50% along c, a contrast of 7 points.", "The absorption of a small sphere of it in water has no strong, clear peak between 0.5 and 5 eV, but rises to 76 μm² per μm³ by 5 eV. The sphere's plasmon needs ε₁ near −3.5 and a small ε₂.", "From 2.19 eV to 3.46 eV, ε₁ is negative for one polarisation and positive for another, and that is the widest of several such stretches. But to count as hyperbolic it has to be larger in size than ε₂ in both, and no such range is 0.05 eV wide. Within that stretch it comes nearest at 3.08 eV, where ε is −5.2 + 15i across c and 8.0 + 15i along c.", "The remaining notes are on the crystal's structure and ground state.", "The crystal's relaxation moved far from the starting structure."]}, "run_times": {"this_property": ["r²SCAN single point with independent-particle optics (10 atoms, 320 k-points, 80-point k-mesh for the optics, 175 bands, k·p interpolation between the k-points): 1.7 min on 4 vCPUs (Intel Xeon)."]}}